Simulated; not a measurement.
{"formula": "Zr8FeRh3", "space_group": "C222", "property": "Bader charges", "method": {"name": "r²SCAN, with Bader's analysis of the density", "program": "our DFT code", "known_error": "In our tests on over 100 crystals, our DFT code's and VASP's mean charges of an element differed by 0.01 e in the median, and by about 0.3 e at most, in perchlorates, where our DFT code's match a calculation with all the electrons."}, "notes": ["Sites are numbered by element in the order of the structure's list, and are given only where an element's atoms differ by 0.05 e or more.", "A Bader charge is not an oxidation state: in a salt it's usually smaller, and in an alloy it also counts how the atoms share the space.", "Our own script averages the atoms' charges, and gives any maximum of the density on a bond between two like atoms of a non-metal or metalloid to those atoms.", "Electrons between the atoms, as in an electride, count as an atom's unless the density has a maximum there.", "The remaining notes are on the crystal's structure and ground state.", "r²SCAN puts the magnetic metals Cr, Fe and Co too low in energy beside many of their compounds, so one that has been made can seem unstable, most of all where that element is among its competing phases.", "r²SCAN can give a metal moments that are too large, or that the real one lacks, and can choose the wrong order."], "caution": "The crystal's structure or ground state is in some doubt; see the notes after the results.", "structure": {"cell": {"a": 5.547, "b": 9.161, "c": 9.299}, "sites": [["Zr", "4k", 0.25, 0.25, 0.0867], ["Zr", "4k", 0.25, 0.25, 0.4147], ["Zr", "8l", 0.249, 0.0826, 0.7507], ["Fe", "2a", 0, 0, 0], ["Rh", "2b", 0, 0.5, 0], ["Rh", "2c", 0.5, 0, 0.5], ["Rh", "2d", 0, 0, 0.5]], "relaxed_in": "r²SCAN", "starting_structure": "a calculated one, made by putting other elements into a structure from the Materials Project or the Crystallography Open Database and relaxing it with the learned potential PET-OMat"}, "values": {"mean_charges_e": {"Zr": 0.91, "Fe": -1.41, "Rh": -1.96}, "charges_of_unlike_sites_e": {"Zr1": 0.88, "Zr2": 0.96, "Zr3": 0.91, "Rh1": -2.09, "Rh2": -1.88, "Rh3": -1.92}, "mean_basin_volumes_Å3": {"Zr": 18.3, "Fe": 20.1, "Rh": 23.4}}, "ground_state": {"method": "r²SCAN", "program": "our DFT code", "energy_above_hull_meV_per_atom": 37, "magnetic_order": "ferromagnetic", "kind_of_order_is_decided_in_this_method": false}, "notes_on_the_results": {"notes": ["The remaining notes are on the crystal's structure and ground state.", "The magnetic order is undecided, since the lowest states are too close to rank with confidence."]}, "run_times": {"this_property": ["Our DFT code, r²SCAN single point with Bader charges (12 atoms, 384 k-points, spin-polarised): 1.9 min on 16 vCPUs (AMD EPYC)."]}}